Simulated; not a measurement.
{"formula": "Ba6Ge2N", "space_group": "P2_1/c", "property": "orbital make-up of the electronic states", "method": {"name": "r²SCAN, with Löwdin's projections of the states", "program": "our DFT code", "known_error": "In our tests on 61 crystals, our DFT code and VASP agreed within 0.05 eV on a centre and 1 point on a share nine times in ten, but another choice of orbitals often changes a share by 10 to 60% of itself, and typically moves a centre by 0.1 eV, or by 0.3 for an early metal's d and 0.7 for a metal's p."}, "notes": ["Our DFT code projects the states on free atoms' orbitals, made orthogonal by Löwdin's method, and our own script averages over energy, so counts and shares are approximate.", "A shell's centre is the mean energy of the middle 80% of its filled states, over all its element's atoms, and its marks are the means around their 10% and 90% points. Its count includes its share of the bonds, so a formally empty shell has one too.", "What a shell has below the lowest energy that is counted, as in the 2s bands of N, O and F, is left out, so its count can be short.", "Energies are from the valence-band top, and states are counted down to −12 eV, or −17 for Ba 5p and Ge 4s. A shell may have gaps between its marks, so its centre is a mean and needn't be a level. Weight in a distant band can pull a mark far out, and the centre too.", "The shares of the highest filled and the lowest empty state are means over any states that are degenerate with them. Those within 0.3 eV can differ, since a flatter band nearby can outweigh that state.", "The rest of the states lies in shells that aren't named, such as most elements' outer s, or in no orbital, as between the atoms. Most metals' empty p shells aren't projected on, so their neighbours' counts and shares take in part of that weight.", "The empty d shell of Ba is projected on for the shares, and not for the counts.", "The d shell of Ba is wide enough to take in part of the neighbours' states, so its weight in the filled states can be too high.", "These states are calculated without spin–orbit coupling, which would split Ba 5p.", "The remaining notes are on the crystal's structure and ground state.", "r²SCAN can choose the wrong magnetic order, or give one to a crystal that really has none."], "structure": {"cell": {"a": 7.669, "b": 8.044, "c": 13.432, "beta": 124.77}, "sites": [["Ba", "4e", 0.1335, 0.2107, 0.451], ["Ba", "4e", 0.2355, 0.6828, 0.4485], ["Ba", "4e", 0.3304, 0.0269, 0.2363], ["Ge", "4e", 0.2282, 0.0635, 0.748], ["N", "2a", 0, 0, 0]], "relaxed_in": "r²SCAN", "starting_structure": "a calculated one from the Alexandria database"}, "values": {"filled_shells": {"Ba 5p": {"electrons_per_atom": 6.0, "centre_eV": -13.74, "lower_mark_eV": -14.2, "upper_mark_eV": -13.3}, "Ge 4s": {"electrons_per_atom": 1.8, "centre_eV": -6.85, "lower_mark_eV": -7.0, "upper_mark_eV": -6.8}, "Ge 4p": {"electrons_per_atom": 4.2, "centre_eV": -0.62, "lower_mark_eV": -1.3, "upper_mark_eV": -0.2}, "N 2p": {"electrons_per_atom": 4.7, "centre_eV": -1.73, "lower_mark_eV": -2.0, "upper_mark_eV": -1.0}}, "shares_within_0.3_eV_of_the_valence_band_top_percent": {"Ge 4p": 48, "Ba 5d": 36, "N 2p": 4, "the rest": 12}, "shares_within_0.3_eV_of_the_conduction_band_bottom_percent": {"Ba 5d": 66, "Ge 4p": 4, "N 2p": 3, "Ge 4s": 2, "the rest": 25}, "shares_of_the_highest_filled_state_percent": {"Ge 4p": 71, "Ba 5d": 18, "N 2p": 2, "the rest": 9}, "shares_of_the_lowest_empty_state_percent": {"Ba 5d": 48, "Ge 4p": 7, "Ge 4s": 4, "N 2p": 1, "the rest": 39}}, "ground_state": {"method": "r²SCAN", "program": "our DFT code", "energy_above_hull_meV_per_atom": 0, "magnetic_order": "antiferromagnetic"}, "notes_on_the_results": {"notes": ["The highest energy at which Ba 5p holds most of the states is −13.33 eV, and the next band begins 1.80 eV above that.", "The remaining notes are on the crystal's structure and ground state.", "Each spin is spread over several atoms or lies between them. The spin density's absolute value adds up to 0.97 μB per formula unit, and the moments within atomic spheres, without their signs, to 0.15. The state that counts as parallel spins has a net moment of 1.00 μB per formula unit."]}, "run_times": {"this_property": ["Our DFT code, r²SCAN single point with density of states, 2 runs (36 atoms, 36 k-points, 140-point k-mesh for the density of states, spin-polarised): 15 to 18 min each on 16 vCPUs (Intel Xeon).", "Of these, the runs added for the analysis of the shells (methods run: r²SCAN) used 3.9 vCPU-hours.", "Of these, the runs added for the analysis of the band edges (methods run: r²SCAN) used 4.8 vCPU-hours.", "A calculation may also rest on runs that weren't added for it."]}}